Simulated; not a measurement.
{"material": "amorphous SiO₂/largely crystalline HfO₂ with an oxide layer of 75% W and 25% Mo", "family": "dipole layers between amorphous silica and largely crystalline hafnia", "design": {"dopant": "W", "codopant": "Mo", "share": 25}, "added_cations_1e14_per_cm2": {"Mo": 1.81, "W": 5.44}, "method": "Learned potentials made this structure. NEP89 quenched the two films, and PET-MAD relaxed them, and then, with every mass set to 25 u, melted the middle of the stack at 5000 K, held it at 3200 K for 4.5 ps, cooled it to 1400 K in 9 ps and then to 100 K, and relaxed it. r²SCAN at 500 eV (PAW, Γ point, dipole correction) then relaxed it for up to 12 steps, towards 0.12 eV/Å. Atoms tagged 0 stayed where the potentials put them, and those tagged 2 moved as one body. The undoped stacks' and crystalline oxides' values were calculated beforehand in the DFT code, with the same PAW files. A threshold shift is the vacuum step of a blank, which is the same stack with a layer of HfO₂, less this stack's.", "check_against_measurements": "This method missed its check: for six elements, differences between mean shifts were 0.32 V off, where 0.25 was allowed and predicting no change gives 0.44. That supports a large change's direction, and not its size. The other quantities are unchecked. No measured shift was compared for Mo. No measured shift was compared for W.", "limits": "There is no silicon channel, gate metal or fixed charge, and the layer was put at the interface by hand. The potentials have no explicit long-range electrostatics. PET-MAD's energies favour large dipoles more than r²SCAN's do, so it probably exaggerates differences between layers. The slab's free faces can set its gap. The melt's height is fixed by an assumed volume for each oxide, which the added thickness mostly repeats.", "note": "This is one small glass. Its step scatters from glass to glass by 0.6 to 1.2 V, depending on the layer, so only the mean of many is a prediction. A state's shares are as the DFT code divides it among the atoms, and another division would give other shares.", "zero_of_the_shifts": "The blank only adds HfO₂ to HfO₂, which should shift nothing, yet its vacuum step lies 0.26 ± 0.05 V from that of the stack with no layer, for an unknown cause. So the zero of these shifts is unsure by about that much, and those from the blank were mostly more negative than the measured ones. This layer's mean shift is negative from the blank and positive from the stack with no layer, so the calculation doesn't show which way it moves a threshold.", "threshold_shift_of_all_cells_V": {"mean": -0.197, "standard_error": 0.074, "cells": 125, "mean_from_the_stack_with_no_layer": 0.069}, "r2SCAN": {"vacuum_step_hafnia_less_silica_eV": 0.651, "slab_gap_eV": 2.096, "highest_filled_state_shares": {"Si": 0.0, "O": 0.95, "Hf": 0.05, "Mo": 0.0, "W": 0.0}, "lowest_empty_state_shares": {"Si": 0.01, "O": 0.39, "Hf": 0.02, "Mo": 0.37, "W": 0.21}, "threshold_shift_V": -1.048, "largest_force_left_eV_per_angstrom": 0.09, "dopants": {"Mo": {"effective_coordination_number": 4.36, "oxygen_bond_angstrom": 1.817, "share_of_its_oxygens_on_Si": 0.3, "share_of_its_oxygens_on_Hf": 0.1}, "W": {"effective_coordination_number": 4.41, "oxygen_bond_angstrom": 1.823, "share_of_its_oxygens_on_Si": 0.21, "share_of_its_oxygens_on_Hf": 0.54}}, "Si_O_Si_bridges": 43, "oxygens_on_one_Si": 10, "O_O_bonds": 0}, "structure_from_the_learned_potentials": {"cell_angstrom": [10.5, 10.5, 32.0], "elements": "Si O O Si Si Si Si O O Si Si O Si O O O O O O Si O O Si O O O O Si O Si O Si O O O O O O Si O O O Si O Si O Si Si O Si O Si Si O O Si O O O O O O O Si O Si O O O O O O O O O O Hf O O O O O O Hf Hf O Hf Hf Hf Hf O Hf O O Hf Hf Hf O O O O O O Hf Hf O O O O O O O Hf O O Hf O O O O O Hf O Hf O O O O O O O Hf O Hf O Hf Hf O O O Hf O Hf Hf O Mo O O W O O O Mo O W O O O O O O O W W O O O O W W O O O O O O", "tags": "11100111110010101000110110011010100010101011100001110010100110110111010111121121121111111211121121112122112111212211122121112212122112112111221111111111111111111111111111111111", "positions_angstrom": [[6.198, 2.299, 13.232], [3.945, 4.32, 10.799], [4.088, 5.647, 12.958], [3.596, 3.694, 6.721], [5.059, 10.08, 8.541], [4.786, 7.499, 15.877], [3.057, 4.77, 12.071], [9.917, 0.406, 12.251], [2.453, 7.785, 13.822], [0.636, 0.991, 13.165], [6.963, 6.134, 8.309], [6.933, 4.547, 8.599], [9.813, 9.617, 11.23], [4.485, 0.013, 5.331], [7.294, 2.433, 18.534], [4.47, 0.942, 7.845], [1.997, 1.231, 12.351], [0.477, 1.61, 7.988], [4.698, 9.013, 7.393], [1.615, 8.083, 7.18], [5.072, 7.701, 14.296], [10.253, 5.735, 9.495], [4.222, 6.594, 6.674], [10.192, 3.56, 11.3], [7.833, 4.017, 10.72], [10.227, 4.294, 7.33], [6.672, 10.283, 8.708], [4.649, 9.256, 11.257], [0.96, 10.216, 14.214], [5.058, 1.201, 6.328], [6.705, 4.159, 16.51], [3.952, 9.093, 5.93], [9.986, 10.305, 9.798], [4.401, 7.62, 5.393], [2.312, 8.982, 5.971], [0.42, 6.954, 7.108], [8.244, 2.467, 15.242], [8.428, 6.353, 7.606], [4.231, 3.135, 9.742], [5.656, 6.439, 7.416], [0.565, 8.658, 11.827], [4.059, 3.789, 8.269], [3.535, 1.353, 11.858], [3.388, 1.852, 10.316], [7.163, 3.262, 9.471], [4.502, 2.638, 5.877], [7.608, 0.792, 7.809], [0.862, 3.185, 7.805], [8.03, 2.126, 8.68], [7.139, 7.876, 11.062], [6.176, 1.12, 14.339], [0.59, 4.626, 10.385], [9.959, 5.845, 7.847], [2.048, 3.235, 6.705], [8.63, 8.511, 11.286], [10.395, 0.1, 8.242], [6.981, 7.108, 9.637], [1.39, 3.783, 9.232], [3.802, 5.15, 6.073], [4.167, 9.626, 9.775], [4.052, 10.368, 12.216], [8.996, 0.065, 7.38], [2.506, 3.672, 13.144], [4.997, 6.974, 12.853], [0.916, 9.347, 7.981], [8.68, 3.48, 11.959], [5.76, 2.592, 9.859], [6.258, 9.235, 11.203], [6.688, 1.162, 6.493], [1.663, 5.35, 11.39], [2.917, 7.122, 7.589], [6.519, 6.873, 12.209], [3.99, 10.32, 22.608], [1.357, 10.301, 17.582], [1.136, 8.614, 22.118], [6.767, 0.199, 26.669], [2.662, 8.873, 18.202], [6.498, 1.65, 22.036], [8.697, 5.976, 25.029], [9.24, 9.647, 21.77], [10.394, 7.4, 14.605], [9.961, 3.935, 24.288], [10.116, 5.563, 18.298], [4.318, 3.768, 20.479], [1.031, 6.432, 19.604], [4.085, 2.717, 22.291], [0.037, 6.384, 16.519], [5.597, 6.751, 21.927], [0.152, 2.272, 23.275], [5.295, 5.776, 25.539], [9.194, 7.46, 22.994], [5.581, 2.29, 23.744], [7.386, 5.908, 18.216], [3.608, 9.367, 25.497], [5.926, 10.12, 21.906], [10.389, 5.87, 23.635], [7.634, 7.554, 24.323], [9.024, 7.771, 16.827], [5.022, 8.494, 20.91], [2.342, 9.913, 20.035], [6.68, 4.777, 26.513], [4.381, 4.407, 18.414], [0.4, 7.477, 24.793], [5.527, 9.818, 25.479], [3.044, 8.678, 21.5], [6.676, 8.453, 22.756], [7.441, 2.642, 24.579], [6.211, 6.067, 23.743], [4.492, 1.934, 19.506], [3.64, 7.593, 23.163], [2.019, 2.439, 24.414], [10.391, 6.026, 21.327], [2.772, 0.511, 24.241], [6.093, 7.846, 25.649], [7.714, 8.464, 19.269], [8.952, 7.692, 20.997], [1.275, 3.595, 22.11], [6.413, 0.231, 23.862], [4.653, 4.063, 24.516], [1.902, 4.577, 19.725], [3.541, 6.507, 26.041], [2.918, 4.036, 23.38], [0.999, 1.622, 19.682], [0.463, 10.287, 20.769], [8.576, 9.233, 24.94], [9.92, 0.767, 24.384], [1.218, 0.67, 22.484], [8.932, 2.363, 26.618], [4.734, 5.918, 16.246], [1.868, 5.602, 24.006], [4.488, 1.253, 25.065], [7.614, 2.412, 20.557], [6.223, 3.862, 20.68], [8.21, 0.892, 25.5], [2.782, 7.452, 19.78], [10.24, 9.269, 23.669], [8.334, 4.018, 25.714], [10.469, 8.237, 19.77], [1.404, 7.291, 17.585], [9.491, 2.178, 21.597], [2.491, 7.634, 24.797], [1.486, 9.566, 24.545], [0.379, 3.405, 20.273], [8.478, 4.03, 17.964], [6.229, 3.772, 13.954], [1.763, 3.351, 14.896], [8.75, 4.485, 13.241], [7.664, 2.238, 12.428], [5.576, 0.944, 18.447], [3.58, 8.33, 16.481], [7.241, 6.236, 14.792], [5.036, 2.235, 17.047], [7.674, 0.776, 15.464], [0.351, 2.369, 13.953], [0.008, 0.997, 17.92], [7.302, 6.515, 21.036], [4.478, 10.078, 18.265], [9.09, 4.839, 16.065], [1.722, 2.147, 16.109], [6.59, 0.395, 19.93], [1.091, 4.858, 15.492], [6.099, 8.07, 16.753], [0.925, 8.467, 13.635], [4.847, 4.067, 16.748], [8.905, 3.932, 19.924], [8.338, 10.032, 14.521], [9.504, 0.258, 19.182], [10.175, 2.851, 17.887], [7.526, 7.594, 17.764], [7.719, 4.607, 14.796], [9.434, 0.632, 16.566], [4.759, 2.248, 12.484], [4.06, 5.306, 21.769], [3.58, 3.746, 15.474], [4.151, 7.82, 11.741], [6.789, 0.239, 16.983]]}, "structure_after_r2SCAN": {"cell_angstrom": [10.5, 10.5, 32.0], "elements": "Si O O Si Si Si Si O O Si Si O Si O O O O O O Si O O Si O O O O Si O Si O Si O O O O O O Si O O O Si O Si O Si Si O Si O Si Si O O Si O O O O O O O Si O Si O O O O O O O O O O Hf O O O O O O Hf Hf O Hf Hf Hf Hf O Hf O O Hf Hf Hf O O O O O O Hf Hf O O O O O O O Hf O O Hf O O O O O Hf O Hf O O O O O O O Hf O Hf O Hf Hf O O O Hf O Hf Hf O Mo O O W O O O Mo O W O O O O O O O W W O O O O W W O O O O O O", "tags": "11100111110010101000110110011010100010101011100001110010100110110111010111121121121111111211121121112122112111212211122121112212122112112111221111111111111111111111111111111111", "positions_angstrom": [[6.301, 2.306, 13.342], [3.966, 4.354, 10.793], [4.148, 5.655, 12.938], [3.596, 3.694, 6.721], [5.059, 10.08, 8.541], [4.902, 7.438, 15.862], [3.077, 4.792, 12.078], [10.04, 0.408, 12.266], [2.545, 7.769, 13.805], [0.752, 0.962, 13.222], [6.963, 6.134, 8.309], [6.933, 4.547, 8.599], [9.894, 9.617, 11.248], [4.485, 0.013, 5.331], [7.383, 2.45, 18.581], [4.47, 0.942, 7.845], [2.128, 1.201, 12.439], [0.477, 1.61, 7.988], [4.698, 9.013, 7.393], [1.615, 8.083, 7.18], [5.176, 7.693, 14.284], [10.264, 5.743, 9.489], [4.222, 6.594, 6.674], [10.236, 3.591, 11.314], [7.88, 4.02, 10.716], [10.227, 4.294, 7.33], [6.672, 10.283, 8.708], [4.739, 9.273, 11.269], [1.07, 10.17, 14.244], [5.058, 1.201, 6.328], [6.832, 4.254, 16.615], [3.952, 9.093, 5.93], [10.016, 10.313, 9.807], [4.401, 7.62, 5.393], [2.312, 8.982, 5.971], [0.42, 6.954, 7.108], [8.337, 2.532, 15.322], [8.428, 6.353, 7.606], [4.253, 3.158, 9.758], [5.656, 6.439, 7.416], [0.647, 8.653, 11.82], [4.059, 3.789, 8.269], [3.65, 1.387, 11.932], [3.447, 1.878, 10.387], [7.185, 3.271, 9.48], [4.502, 2.638, 5.877], [7.608, 0.792, 7.809], [0.862, 3.185, 7.805], [8.03, 2.126, 8.68], [7.212, 7.871, 11.057], [6.365, 1.083, 14.392], [0.619, 4.65, 10.387], [9.959, 5.845, 7.847], [2.048, 3.235, 6.705], [8.707, 8.506, 11.283], [10.395, 0.1, 8.242], [7.009, 7.11, 9.629], [1.39, 3.783, 9.232], [3.802, 5.15, 6.073], [4.204, 9.632, 9.798], [4.215, 10.409, 12.236], [8.996, 0.065, 7.38], [2.496, 3.712, 13.131], [5.072, 6.969, 12.847], [0.916, 9.347, 7.981], [8.727, 3.513, 11.973], [5.78, 2.61, 9.867], [6.344, 9.235, 11.187], [6.688, 1.162, 6.493], [1.7, 5.396, 11.361], [2.917, 7.122, 7.589], [6.593, 6.864, 12.196], [4.069, 10.3, 22.622], [1.638, 10.36, 17.541], [1.233, 8.578, 22.114], [6.825, 0.163, 26.684], [2.838, 8.87, 18.225], [6.543, 1.67, 22.063], [8.754, 5.939, 25.043], [9.334, 9.6, 21.764], [10.485, 7.385, 14.615], [10.019, 3.899, 24.302], [10.341, 5.514, 18.332], [4.207, 3.765, 20.505], [1.191, 6.417, 19.667], [4.104, 2.695, 22.285], [0.198, 6.406, 16.587], [5.679, 6.699, 21.936], [0.195, 2.242, 23.276], [5.352, 5.74, 25.553], [9.265, 7.416, 23.005], [5.627, 2.274, 23.774], [7.634, 5.997, 18.272], [3.665, 9.331, 25.511], [6.026, 10.097, 21.933], [10.444, 5.834, 23.673], [7.691, 7.518, 24.337], [9.214, 7.818, 16.893], [5.122, 8.486, 20.929], [2.454, 9.878, 20.047], [6.737, 4.741, 26.527], [4.441, 4.34, 18.325], [0.457, 7.44, 24.807], [5.585, 9.782, 25.493], [3.158, 8.657, 21.543], [6.74, 8.417, 22.777], [7.498, 2.606, 24.594], [6.276, 6.02, 23.744], [4.6, 1.936, 19.465], [3.731, 7.568, 23.193], [2.076, 2.402, 24.428], [10.513, 5.963, 21.341], [2.829, 0.474, 24.256], [6.15, 7.81, 25.663], [7.81, 8.513, 19.315], [9.046, 7.632, 21.016], [1.336, 3.547, 22.129], [6.47, 0.195, 23.876], [4.71, 4.026, 24.53], [2.07, 4.503, 19.807], [3.598, 6.471, 26.055], [2.952, 3.992, 23.429], [1.117, 1.612, 19.729], [0.57, 10.227, 20.771], [8.633, 9.197, 24.954], [9.977, 0.731, 24.398], [1.264, 0.634, 22.495], [8.989, 2.326, 26.633], [4.773, 5.833, 16.118], [1.925, 5.565, 24.021], [4.545, 1.217, 25.08], [7.594, 2.548, 20.607], [6.153, 3.923, 20.652], [8.267, 0.855, 25.514], [2.932, 7.426, 19.809], [10.3, 9.237, 23.691], [8.391, 3.982, 25.728], [10.573, 8.153, 19.784], [1.555, 7.321, 17.623], [9.535, 2.22, 21.578], [2.548, 7.598, 24.811], [1.543, 9.529, 24.559], [0.403, 3.411, 20.28], [8.586, 4.049, 18.032], [6.317, 3.756, 14.111], [1.858, 3.375, 14.976], [8.804, 4.52, 13.247], [7.73, 2.28, 12.467], [5.731, 0.958, 18.48], [3.717, 8.27, 16.5], [7.378, 6.236, 14.824], [5.25, 2.196, 16.994], [7.881, 0.785, 15.538], [0.476, 2.314, 14.037], [0.274, 1.033, 17.924], [7.39, 6.498, 21.048], [4.668, 10.062, 18.254], [9.243, 4.852, 16.112], [1.595, 2.346, 16.335], [6.706, 0.415, 19.962], [1.276, 4.955, 15.455], [6.226, 7.963, 16.729], [1.01, 8.437, 13.635], [4.978, 4.012, 16.702], [8.905, 4.046, 19.992], [8.571, 10.062, 14.585], [9.775, 0.107, 19.054], [10.25, 2.88, 18.108], [7.682, 7.671, 17.787], [7.872, 4.61, 14.869], [9.68, 0.775, 16.546], [4.857, 2.284, 12.584], [4.092, 5.298, 21.786], [3.669, 3.558, 15.433], [4.234, 7.842, 11.747], [7.048, 0.175, 17.036]]}, "run_times": ["melt and quench of 2 cells with the learned potential PET-MAD, 64 runs (176 atoms): 2,081 to 5,469 s each on 4 vCPUs (AMD EPYC, Intel Xeon).", "r²SCAN relaxation, 127 runs (176 atoms): 154 to 815 s each on 16 vCPUs (AMD EPYC, Intel Xeon).", "HSE06 single point, 4 runs (176 atoms): 682 to 804 s each on 16 vCPUs (AMD EPYC, Intel Xeon)."]}